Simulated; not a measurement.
{"formula": "C30H24Mo4N6Ni2O14", "space_group": "P-1", "property": "orbital make-up of the electronic states", "method": {"name": "r²SCAN+rVV10, with Löwdin's projections of the states", "program": "our DFT code", "known_error": "In our tests on 61 crystals, our DFT code and VASP agreed within 0.05 eV on a centre and 1 point on a share nine times in ten, but another choice of orbitals often changes a share by 10 to 60% of itself, and typically moves a centre by 0.1 eV, or by 0.3 for an early metal's d and 0.7 for a metal's p."}, "notes": ["Our DFT code projects the states on free atoms' orbitals, made orthogonal by Löwdin's method, and our own script averages over energy, so counts and shares are approximate.", "A shell's centre is the mean energy of the middle 80% of its filled states, over all its element's atoms, and its marks are the means around their 10% and 90% points. Its count includes its share of the bonds, so a formally empty shell has one too.", "Energies are from the valence-band top, and states are counted down to −12 eV. A shell may have gaps between its marks, so its centre is a mean and needn't be a level. Weight in a distant band can pull a mark far out, and the centre too.", "The shares of the highest filled and the lowest empty state are means over any states that are degenerate with them. Those within 0.3 eV can differ, since a flatter band nearby can outweigh that state.", "The rest of the states lies in shells that aren't named, such as most elements' outer s, or in no orbital, as between the atoms. Most metals' empty p shells aren't projected on, so their neighbours' counts and shares take in part of that weight.", "The remaining notes are on the crystal's structure and ground state.", "Without a U, the gap in r²SCAN+rVV10 of a compound with moments on an open d shell can be several times too narrow.", "r²SCAN+rVV10 can choose the wrong magnetic order, or give one to a crystal that really has none."], "caution": "Some of these results are doubtful; see the notes after them.", "structure": {"cell": {"a": 7.085, "b": 10.976, "c": 11.191, "alpha": 98.16, "beta": 90.25, "gamma": 105.71}, "sites": [["N", "2i", 0.0023, 0.276, 0.297], ["N", "2i", 0.1848, 0.1874, 0.0081], ["N", "2i", 0.2219, 0.1634, 0.5477], ["H", "2i", 0.0421, 0.7291, 0.9713], ["H", "2i", 0.0408, 0.2566, 0.6423], ["H", "2i", 0.0764, 0.5919, 0.3699], ["H", "2i", 0.1871, 0.6125, 0.6751], ["H", "2i", 0.1639, 0.4911, 0.028], ["H", "2i", 0.212, 0.1772, 0.2711], ["H", "2i", 0.3041, 0.4529, 0.7142], ["H", "2i", 0.2948, 0.7277, 0.4803], ["H", "2i", 0.3407, 0.6661, 0.0182], ["H", "2i", 0.4321, 0.1232, 0.9921], ["H", "2i", 0.4269, 0.0825, 0.4655], ["H", "2i", 0.4911, 0.3671, 0.3152], ["Ni", "1a", 0, 0, 0], ["Ni", "1b", 0, 0, 0.5], ["Mo", "2i", 0.2537, 0.9086, 0.7259], ["Mo", "2i", 0.2568, 0.8967, 0.2243], ["C", "2i", 0.0334, 0.6101, 0.6754], ["C", "2i", 0.1147, 0.29, 0.0183], ["C", "2i", 0.114, 0.5025, 0.3507], ["C", "2i", 0.1901, 0.2655, 0.6163], ["C", "2i", 0.1888, 0.2712, 0.2938], ["C", "2i", 0.232, 0.4132, 0.0167], ["C", "2i", 0.3096, 0.4991, 0.3486], ["C", "2i", 0.3383, 0.3755, 0.6551], ["C", "2i", 0.3451, 0.3798, 0.3185], ["C", "2i", 0.3784, 0.2072, 0.9971], ["C", "2i", 0.4058, 0.1682, 0.5177], ["C", "2i", 0.4343, 0.435, 0.0024], ["C", "2i", 0.4384, 0.7246, 0.4498], ["C", "2i", 0.4704, 0.6166, 0.3803], ["C", "2i", 0.4944, 0.6728, 0.0065], ["O", "2i", 0.1181, 0.9558, 0.8457], ["O", "2i", 0.1359, 0.9641, 0.3415], ["O", "2i", 0.173, 0.9074, 0.5754], ["O", "2i", 0.1645, 0.7326, 0.2055], ["O", "2i", 0.2122, 0.9499, 0.089], ["O", "2i", 0.3872, 0.8022, 0.7471], ["O", "2i", 0.4748, 0.0616, 0.7403]], "relaxed_in": "r²SCAN+rVV10", "starting_structure": "a measured one from the Crystallography Open Database"}, "values": {"filled_shells": {"N 2p": {"electrons_per_atom": 3.4, "centre_eV": -4.96, "lower_mark_eV": -9.5, "upper_mark_eV": -1.9}, "H 1s": {"electrons_per_atom": 0.7, "centre_eV": -6.43, "lower_mark_eV": -10.1, "upper_mark_eV": -3.7}, "Ni 3d": {"electrons_per_atom": 8.2, "centre_eV": -1.59, "lower_mark_eV": -4.6, "upper_mark_eV": -0.4}, "Mo 4d": {"electrons_per_atom": 3.5, "centre_eV": -4.88, "lower_mark_eV": -6.2, "upper_mark_eV": -3.1}, "C 2p": {"electrons_per_atom": 2.7, "centre_eV": -5.38, "lower_mark_eV": -9.4, "upper_mark_eV": -1.9}, "O 2p": {"electrons_per_atom": 4.8, "centre_eV": -3.32, "lower_mark_eV": -5.7, "upper_mark_eV": -1.6}}, "shares_within_0.3_eV_of_the_valence_band_top_percent": {"Ni 3d": 42, "N 2p": 22, "O 2p": 17, "C 2p": 5, "Mo 4d": 2, "H 1s": 2, "the rest": 10}, "shares_within_0.3_eV_of_the_conduction_band_bottom_percent": {"C 2p": 65, "N 2p": 24, "O 2p": 3, "Mo 4d": 3, "Ni 3d": 1, "the rest": 3}, "shares_of_the_highest_filled_state_percent": {"Ni 3d": 39, "O 2p": 22, "N 2p": 22, "C 2p": 5, "H 1s": 2, "Mo 4d": 2, "the rest": 9}, "shares_of_the_lowest_empty_state_percent": {"C 2p": 65, "N 2p": 25, "O 2p": 3, "Mo 4d": 3, "the rest": 4}, "other_spins_edge_below_the_valence_band_top_eV": 0.32, "other_spins_edge_above_the_conduction_band_bottom_eV": 0.02, "top_and_bottom_have_opposite_spins": false}, "ground_state": {"method": "r²SCAN+rVV10", "program": "our DFT code", "energy_above_hull_meV_per_atom": 188, "magnetic_order": "ferromagnetic", "kind_of_order_is_decided_in_this_method": false}, "notes_on_the_results": {"notes": ["What a shell has below the lowest energy that is counted, as in the 2s bands of N, O and F, is left out, so its count can be short. That limit may run through a band here, so the marks and centres of H 1s may depend on it.", "The remaining notes are on the crystal's structure and ground state.", "The magnetic order is undecided, since the lowest states are too close to rank with confidence."]}, "run_times": {"this_property": ["Our DFT code, r²SCAN+rVV10 single point with density of states (80 atoms, 36 k-points, 240-point k-mesh for the density of states, spin-polarised): 10 min on 16 vCPUs (AMD EPYC)."]}}